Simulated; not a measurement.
{"formula": "Hf2AuAl2", "space_group": "P4/mbm", "property": "plasma frequency and Fermi velocity", "method": {"name": "r²SCAN", "program": "The DFT code and BoltzTraP2 26.3.1", "known_error": "In our tests on 28 metals, its plasma frequencies missed the measured ones by 13% in the median and were mostly too high, most of all in the magnets Fe and FeSn, at 1.7 and 2.6 times the measured."}, "notes": ["BoltzTraP2 interpolated the bands from 120 irreducible k-points. The sums over the Fermi surface are at 300 K, without spin–orbit coupling. The plasma frequency is Drude's, unscreened. All electrons are taken to have one mean free path λ, which isn't calculated. Correlations that make electrons heavier are left out."], "values": {"plasma_frequency_eV": 2.71, "rms_fermi_velocity_1e5_m_per_s": 4.66, "resistivity_times_mean_free_path_1e-16_ohm_m2": 31.8, "lowest_plasma_frequency_eV": 1.91, "highest_plasma_frequency_eV": 3.85, "resistivity_times_mean_free_path_along_best_axis_1e-16_ohm_m2": 15.7, "resistivity_times_mean_free_path_along_worst_axis_1e-16_ohm_m2": 65.6}, "structure": {"cell": {"a": 6.527, "c": 4.281}, "sites": [["Hf", "4g", 0.163, 0.663, 0], ["Au", "2b", 0, 0, 0.5], ["Al", "4h", 0.3625, 0.8625, 0.5]], "relaxed_in": "r²SCAN", "starting_structure": "a calculated one from the Alexandria database"}, "ground_state": {"method": "r²SCAN", "program": "dft", "energy_above_hull_meV_per_atom": 14, "magnetic_order": "none"}, "notes_on_the_results": {"notes": ["The plasma frequency is 1.91 eV in the ab plane and 3.85 along c, with a root mean square of 2.71. On their own k-mesh, these sums have 0.24 states per eV and atom at the Fermi level.", "The resistivity times λ is 65.6 × 10⁻¹⁶ Ω m² in the ab plane and 15.7 along c, with a harmonic mean of 31.8."]}, "run_times": {"this_property": ["r²SCAN single point with band energies (10 atoms, 250 k-points, bands at 54 k-points): 21 s on 4 vCPUs (AMD EPYC).", "r²SCAN single point with band energies, 2 runs (10 atoms, 250 k-points): 11 s (bands at 120 k-points) and 15 s (bands at 320 k-points) on 16 vCPUs (AMD EPYC).", "BoltzTraP2, band interpolation and Boltzmann transport, 2 runs (10 atoms, 5 bands): 4 s (54 irreducible k-points) and 4 s (120 irreducible k-points) on 4 vCPUs (AMD EPYC).", "Together these used 8.9 vCPU-minutes."]}}